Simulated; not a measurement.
{"formula": "Ag2Mg2AsO6", "space_group": "C2/m", "property": "plasma frequency and Fermi velocity", "method": {"name": "r²SCAN", "program": "The DFT code and BoltzTraP2 26.3.1", "known_error": "In our tests on 28 metals, its plasma frequencies missed the measured ones by 13% in the median and were mostly too high, most of all in the magnets Fe and FeSn, at 1.7 and 2.6 times the measured."}, "notes": ["BoltzTraP2 interpolated the bands from 1178 irreducible k-points. The sums over the Fermi surface are at 300 K, without spin–orbit coupling. The plasma frequency is Drude's, unscreened. All electrons are taken to have one mean free path λ, which isn't calculated. Correlations that make electrons heavier are left out.", "These are the figures of the magnetic order that is given, and can change much with that order.", "The remaining notes are on the crystal's structure and ground state.", "Without a U, r²SCAN can turn an insulating oxide or halide with moments into a metal.", "r²SCAN can give a metal moments that are too large, or that the real one lacks, and can choose the wrong order."], "caution": "The crystal's structure or ground state is in some doubt; see the notes after the results.", "structure": {"cell": {"a": 5.161, "b": 8.991, "c": 5.766, "beta": 93.48}, "sites": [["Ag", "4g", 0, 0.1577, 0], ["Mg", "4h", 0, 0.3367, 0.5], ["As", "2c", 0, 0, 0.5], ["O", "4i", 0.2788, 0, 0.3274], ["O", "8j", 0.1612, 0.1525, 0.6767]], "relaxed_in": "r²SCAN", "starting_structure": "a calculated one from the Alexandria database"}, "values": {"plasma_frequency_eV": 1.34, "rms_fermi_velocity_1e5_m_per_s": 1.97, "resistivity_times_mean_free_path_1e-16_ohm_m2": 57.5, "lowest_plasma_frequency_eV": 0.96, "highest_plasma_frequency_eV": 1.77, "resistivity_times_mean_free_path_along_best_axis_1e-16_ohm_m2": 35.9, "resistivity_times_mean_free_path_along_worst_axis_1e-16_ohm_m2": 106, "spin_polarisation_of_current_percent": -54}, "ground_state": {"method": "r²SCAN", "program": "dft", "energy_above_hull_meV_per_atom": 88, "magnetic_order": "ferromagnetic", "kind_of_order_is_decided_in_this_method": false}, "notes_on_the_results": {"notes": ["The plasma frequency is 1.77 eV at 7° from the normal to the ab plane, 1.14 along b and 0.96 at 7° from a, with a root mean square of 1.34.", "The resistivity times λ is 35.9 × 10⁻¹⁶ Ω m² at 8° from the normal to the ab plane, 67.0 along b and 106 at 8° from a, with a harmonic mean of 57.5.", "The mean plasma frequency is 0.64 eV for the majority spin and 1.17 eV for the minority spin, which add in squares. In these sums the two spins have 0.08 and 0.13 states per eV and atom, with root-mean-square velocities of 1.51 and 2.22 × 10⁵ m/s. With one relaxation time, the current's spin polarisation is 54%, in favour of the minority spin.", "The remaining notes are on the crystal's structure and ground state.", "The magnetic order is undecided, since a rougher run with opposed spins, which are slight within the atomic spheres, ended near or below parallel spins and wasn't followed up.", "The ground state's Fermi level lies about 0.5 eV below a gap of about 1.9 eV, with 1 hole between them for every 11 atoms."]}, "run_times": {"this_property": ["r²SCAN single point with band energies, 6 runs (11 atoms, 720 k-points, spin-polarised): from 26 s (bands at 161 k-points) to 50 s (bands at 455 k-points) on 16 vCPUs (AMD EPYC), summing to 3.4 min.", "BoltzTraP2, band interpolation and Boltzmann transport, 3 runs (11 atoms, 4 bands): from 4 s (161 irreducible k-points) to 8 s (1,178 irreducible k-points) on 4 vCPUs (AMD EPYC), summing to 16 s.", "Together these used 55 vCPU-minutes."]}}